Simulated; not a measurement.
{"series": "Loss of mmp from M(mmp)3 as a radical, in the gas", "what_changes": "the central atom, M", "about": "These values are gathered from the members' own records, and the series may have further members that aren't given here. A pair of members is compared in the methods that have both. The methods disagree on it if two put it in opposite orders, each by more than any stated margin, and it's otherwise too close to tell if one is within that margin. Signs are counted likewise. A percentage is null where the mean size is within the margin. Agreement between methods doesn't show that they're right.", "quantities": [{"quantity": "the reaction's enthalpy at 298 K, in kJ/mol", "methods_and_checks": [{"for": ["Sc(mmp)3", "Y(mmp)3", "La(mmp)3", "Cr(mmp)3", "Fe(mmp)3", "Ru(mmp)3", "Co(mmp)3", "Ir(mmp)3"], "about": "Single points, in Gaussian bases, on PBE0-D3(BJ) structures, with shared vibrational and spin–orbit terms. CCSD(T) is in a triple-zeta basis, with MP2's correction to quadruple zeta. A member may never have been made. The check that follows covers only the members that are marked as within it. On 30 measured transition metals' bond enthalpies (nearly all to F, Cl or methyl, and none of them to Zr or Hf), ωB97M-V is off by a mean of 18 kJ/mol (4.8%), and passes the marks that were set beforehand."}, {"for": ["Al(mmp)3", "Ga(mmp)3", "In(mmp)3"], "about": "Single points, in Gaussian bases, on PBE0-D3(BJ) structures, with shared vibrational and spin–orbit terms. CCSD(T) is in a triple-zeta basis, with MP2's correction to quadruple zeta. A member may never have been made. The check that follows covers only the members that are marked as within it. On 36 measured main-group bond enthalpies (nearly all to H, halogens or alkyls, and none of them to Ga or In), ωB97M-V is off by a mean of 10 kJ/mol (3.1%), and passes the marks that were set beforehand."}], "members": [{"member": "Sc(mmp)3", "ωB97M-V": 554.6, "PBE0-D3(BJ)": 516.8, "r²SCAN-D4": 511.6, "ωB97M(2)": 556.4}, {"member": "Y(mmp)3", "note": "Without the double hybrid the functionals' values of the reaction energy still span 48 kJ/mol, and no CCSD(T) decides between them.", "ωB97M-V": 558.3, "PBE0-D3(BJ)": 517.4, "r²SCAN-D4": 510.4, "ωB97M(2)": 546.1}, {"member": "La(mmp)3", "note": "Without the double hybrid the functionals' values of the reaction energy still span 47 kJ/mol, and no CCSD(T) decides between them.", "ωB97M-V": 535.5, "PBE0-D3(BJ)": 496.1, "r²SCAN-D4": 488.9, "ωB97M(2)": 524.3}, {"member": "Cr(mmp)3", "ωB97M-V": 322.4, "PBE0-D3(BJ)": 295.1, "r²SCAN-D4": 327.1, "ωB97M(2)": 339.3}, {"member": "Fe(mmp)3", "ωB97M-V": 257.4, "PBE0-D3(BJ)": 251.0, "r²SCAN-D4": 279.6, "ωB97M(2)": 267.9}, {"member": "Ru(mmp)3", "ωB97M-V": 300.5, "PBE0-D3(BJ)": 268.7, "r²SCAN-D4": 287.7, "ωB97M(2)": 321.5}, {"member": "Co(mmp)3", "note": "The methods disagree on the spin of Co(mmp)3: the triplet is lower in ωB97M(2). Every value is for the quintet. The methods disagree on the spin of Co(mmp)3: the broken-symmetry singlet (a mixture of spins, with ⟨S²⟩ = 0.24 in ωB97M-V) is lower in ωB97M(2). Every value is for the quintet. The methods disagree on the spin of Co(mmp)2: the broken-symmetry doublet (a mixture of spins, with ⟨S²⟩ = 0.89 in ωB97M-V) is lower in r²SCAN-D4 and ωB97M(2). Every value is for the quartet.", "ωB97M-V": 177.1, "PBE0-D3(BJ)": 181.5, "r²SCAN-D4": 219.9, "ωB97M(2)": 197.6}, {"member": "Ir(mmp)3", "ωB97M-V": 243.1, "PBE0-D3(BJ)": 209.9, "r²SCAN-D4": 205.6, "ωB97M(2)": 256.6}, {"member": "Al(mmp)3", "ωB97M-V": 538.1, "PBE0-D3(BJ)": 491.2, "r²SCAN-D4": 482.1, "ωB97M(2)": 523.1}, {"member": "Ga(mmp)3", "ωB97M-V": 406.7, "PBE0-D3(BJ)": 378.0, "r²SCAN-D4": 366.9, "ωB97M(2)": 410.7}, {"member": "In(mmp)3", "ωB97M-V": 368.3, "PBE0-D3(BJ)": 335.2, "r²SCAN-D4": 328.7, "ωB97M(2)": 372.4}], "agreement": {"margin": 4.0, "all methods": {"on_each_member's_sign": {"agree": 11, "disagree": 0}, "on_each_pair's_order": {"agree": 51, "disagree": 1, "too_close_to_tell": 3}}, "PBE0-D3(BJ) against ωB97M-V": {"on_each_member's_sign": {"agree": 11, "disagree": 0}, "on_each_pair's_order": {"agree": 53, "disagree": 0, "too_close_to_tell": 2}, "mean_difference": -29.2, "mean_absolute_difference_as_percent_of_the_mean_size": 7.7, "mean_absolute_difference_in_changes_between_members_as_percent_of_their_mean_size": 9.9}, "r²SCAN-D4 against ωB97M-V": {"on_each_member's_sign": {"agree": 11, "disagree": 0}, "on_each_pair's_order": {"agree": 51, "disagree": 1, "too_close_to_tell": 3}, "mean_difference": -23.0, "mean_absolute_difference_as_percent_of_the_mean_size": 9.2, "mean_absolute_difference_in_changes_between_members_as_percent_of_their_mean_size": 21.8}, "ωB97M(2) against ωB97M-V": {"on_each_member's_sign": {"agree": 11, "disagree": 0}, "on_each_pair's_order": {"agree": 53, "disagree": 0, "too_close_to_tell": 2}, "mean_difference": 4.9, "mean_absolute_difference_as_percent_of_the_mean_size": 3.1, "mean_absolute_difference_in_changes_between_members_as_percent_of_their_mean_size": 9.3}}}]}